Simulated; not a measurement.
{"formula": "K2ReBr6", "space_group": "Fm-3m", "property": "electric field gradients and quadrupole couplings", "method": {"name": "r²SCAN+rVV10", "program": "dft", "known_error": "In our tests on 74 crystals, none a known magnet or with a U, 83 quadrupole couplings lay typically 10% from the measured ones, but small ones can be far off, and in four salts with nearly degenerate d orbitals Fe's Mössbauer splittings were mostly 1.6 to 3 times too large."}, "notes": ["The gradients are for atoms at rest. Vzz is the tensor's principal value of largest size. A coupling is the size of eQVzz/h, for the isotope's tabulated quadrupole moment Q (Stone, IAEA, INDC(NDS)-0833, 2021).", "Spin–orbit coupling is left out, which can move the gradients at and beside Re. In our tests it moved some heavy elements' by next to nothing, and Bi's in Bi₂Se₃ by over half.", "The gradients are those of the magnetic state, whose order, uneven filling of the orbitals or slight distortion can give a site a gradient or an asymmetry that the structure's symmetry forbids. Where it makes a site's atoms differ, the largest is given. An NQR line leaves out the hyperfine field of that order, which would split it.", "The remaining notes are on the crystal's structure and ground state.", "Without a U, the gap in r²SCAN+rVV10 of a compound with moments on an open d shell can be several times too narrow.", "The magnetic orders were compared without spin–orbit coupling, which is strong on Re, and can change which is lowest.", "r²SCAN+rVV10 can choose the wrong magnetic order, or give one to a crystal that really has none."], "structure": {"cell": {"a": 10.303}, "sites": [["K", "8c", 0.25, 0.25, 0.25], ["Re", "4a", 0, 0, 0], ["Br", "24e", 0.2439, 0, 0]], "relaxed_in": "r²SCAN+rVV10", "starting_structure": "a measured one from the Crystallography Open Database"}, "values": {"sites": {"K": {"Vzz_1e21_V_per_m2": 0.006, "asymmetry": 0.0, "isotope": "39K", "quadrupole_coupling_size_MHz": 0.0083, "highest_NQR_line_MHz": 0.0041}, "Re": {"Vzz_1e21_V_per_m2": null}, "Br": {"Vzz_1e21_V_per_m2": 30.4, "asymmetry": 0.01, "Vzz_axis": "along ⟨100⟩ (towards a neighbouring Re)", "isotope": "79Br", "quadrupole_coupling_size_MHz": 227, "highest_NQR_line_MHz": 114}}}, "ground_state": {"method": "r²SCAN+rVV10", "program": "dft", "energy_above_hull_meV_per_atom": 0, "magnetic_order": "antiferromagnetic"}, "notes_on_the_results": {"notes": ["In 10²¹ V/m², Vzz comes out as −0.03 (asymmetry 0.00) at Re. That isn't given as a value, since this run lacks the harder PAW data that we use for that element.", "Among the atoms of Br, Vzz lies along 3 different directions.", "By Löwdin's projections, Br's p orbital along the axis of Vzz holds 1.62 electrons, and the two across it 1.91 each on average. These counts move charge from anions to cations, so they compare only between sites with like neighbours, and to about 0.03 electron. In our tests such counts followed large changes of a gradient, but not always those of about 10%."]}, "run_times": {"this_property": ["r²SCAN+rVV10 single point with electric field gradients (18 atoms, 108 k-points, spin-polarised): 18 s on 16 vCPUs (AMD EPYC).", "r²SCAN+rVV10 single point (18 atoms, 108 k-points, spin-polarised): 22 s on 16 vCPUs (AMD EPYC).", "Together these used 11 vCPU-minutes."]}}